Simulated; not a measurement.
{"formula": "Ba2PtSn", "space_group": "P2_1/m", "property": "band gap", "method": {"name": "HSE06, without phonons or spin–orbit coupling, but for the values that name the coupling", "program": "dft", "known_error": "In our tests HSE06 closed several narrow gaps, of up to 0.3 eV, and an optical one of 0.75 eV. A zero can also be false where the real crystal has a lower symmetry."}, "caution": "The crystal's structure or ground state is in some doubt; see the notes after the results.", "structure": {"cell": {"a": 6.081, "b": 5.025, "c": 9.419, "beta": 99.88}, "sites": [["Ba", "2e", 0.2185, 0.25, 0.4514], ["Ba", "2e", 0.7275, 0.25, 0.9074], ["Pt", "2e", 0.1716, 0.25, 0.7779], ["Sn", "2e", 0.6842, 0.25, 0.264]], "relaxed_in": "r²SCAN", "starting_structure": "a calculated one from the Alexandria database"}, "values": {"band_gap_eV": 0.0, "band_gap_with_spin_orbit_eV": 0.0}, "ground_state": {"method": "r²SCAN", "program": "dft", "energy_above_hull_meV_per_atom": 54, "band_gap_eV": 0.0, "band_gap_with_spin_orbit_eV": 0.0, "magnetic_order": "none"}, "notes_on_the_results": {"notes": ["The valence and conduction bands overlap, by at least 0.04 eV.", "When HSE06 is made self-consistent with spin–orbit coupling, any gap is still under 0.05 eV.", "The remaining notes are on the crystal's structure and ground state.", "The ground state's bands, in r²SCAN, touch or overlap only slightly, and that functional can close a real gap."]}, "run_times": {"this_property": ["HSE06 single point with band energies (8 atoms, 64 k-points, bands at 7 k-points): 22 s on 16 vCPUs (AMD EPYC).", "HSE06+SOC single point with band energies (8 atoms, 64 k-points, bands at 2 k-points): 2.1 min on 32 vCPUs (AMD EPYC).", "Together these used 73 vCPU-minutes."]}}